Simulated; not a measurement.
{"formula": "Cs3Tl(SeO4)2", "space_group": "P-3m1", "property": "effective masses", "method": {"name": "r²SCAN without spin–orbit coupling or phonons, as the bare bands' conductivity masses, averaged over each edge's carriers at 300 K", "program": "The DFT code and BoltzTraP2 26.3.1", "known_error": "Without spin–orbit coupling, masses in compounds of Tl, Pb, Bi, Po or At can be far off, and in our tests on two lead chalcogenides were about four times the measured ones or more."}, "notes": ["A carrier's mass is the harmonic mean over directions.", "The distance to the next band is the least at one k-point, among the states within 0.1 eV of the edge.", "Spin–orbit coupling on its heavy atoms can change the masses markedly.", "The remaining notes are on the crystal's structure and ground state.", "The gap in r²SCAN is typically 20 to 30% too narrow, by our tests.", "With spin–orbit coupling a gap in r²SCAN is usually too narrow, so it needn't be nearer the real one than the gap without."], "values": {"electron_mass_mₑ": 0.58, "electron_masses_by_direction_mₑ": {"in the ab plane": 0.47, "along c": 1.1}, "electron_density_of_states_mass_mₑ": 0.61, "effective_density_of_conduction_states_at_300_K_per_cm3": 1.2e+19, "conduction_bottom_at": "A", "distance_to_the_next_conduction_band_eV": 1.16, "hole_mass_mₑ": 2.9, "hole_masses_by_direction_mₑ": {"in the ab plane": 2.5, "along c": 4.3}, "hole_density_of_states_mass_mₑ": 4.0, "effective_density_of_valence_states_at_300_K_per_cm3": 2e+20, "valence_top_at": "H", "distance_to_the_next_valence_band_eV": 0.19}, "structure": {"cell": {"a": 6.445, "c": 8.31}, "sites": [["Cs", "1a", 0, 0, 0], ["Cs", "2d", "1/3", "2/3", 0.3255], ["Tl", "1b", 0, 0, 0.5], ["Se", "2d", "1/3", "2/3", 0.7784], ["O", "2d", "1/3", "2/3", 0.9749], ["O", "6i", 0.1943, 0.8057, 0.7073]], "relaxed_in": "r²SCAN", "starting_structure": "a calculated one from the Alexandria database"}, "ground_state": {"method": "r²SCAN", "program": "dft", "energy_above_hull_meV_per_atom": 10, "magnetic_order": "none"}, "run_times": {"this_property": ["r²SCAN single point with band energies (14 atoms, 36 k-points, bands at 31 k-points): 11 s on 4 vCPUs (Intel Xeon).", "r²SCAN single point with band energies, 4 runs (14 atoms, 36 k-points): from 9 s (bands at 61 k-points) to 32 s (bands at 320 k-points) on 16 vCPUs, summing to 74 s.", "BoltzTraP2, band interpolation and Boltzmann transport (14 atoms, 7 bands, 240 irreducible k-points): 7 s on 4 vCPUs (Intel Xeon).", "Together these used 21 vCPU-minutes."]}}